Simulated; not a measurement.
{"property": "binding of a point defect to a dislocation", "host": "AlN", "host_structure": "wurtzite", "dislocation": "perfect basal screw dislocation", "burgers_vector": "1/3⟨11-20⟩, 3.11 Å long", "line": "⟨11-20⟩", "form": "shuffle set, in the middle of a six-membered ring (rings as seen along the line)", "defect": "H in place of N", "series": ["Substitutes for N, and its vacancy, at the perfect basal screw dislocation (shuffle set) in AlN, by defect", "H in place of N at the dislocations of AlN, by dislocation"], "definition": "The defect's energy in the perfect crystal less that at its best place found at the core, each over the same cell without it, so that a positive value means attraction. The defect is defined by the atoms added and removed, and may take any shape. The main value has the Fermi level at the middle of each method's own gap, and on each side the charge that HSE06 makes stable there, among those found. The cores' own bands keep their filling.", "cell": "A periodic cell of 576 atoms, 12.4 Å long along the line, has two straight dislocations of opposite sign. Each lies 15 Å from the nearest other, and the cell was strained to cancel its mean stress, except along the line. They were begun undissociated, and the cell is too small for widely split partials. One dislocation takes the defect.", "method": "Plane-wave PAW DFT in our DFT code, at 0 K, with no vibrations or spin–orbit coupling. Every run has a cutoff of 330 eV (the middle of its fade, and below the program's default for many elements) and Gaussian smearing of 0.01 eV. r²SCAN relaxed the structures, at its own lattice. The values in HSE06 and a dielectric-dependent r²SCAN hybrid (23.6% exact exchange, which is 1/ε∞ in r²SCAN) are single points on those. Each supercell's energy follows our DFT code's search for lower electronic states, magnetic ones included. The reference is a perfect supercell of 576 atoms with the same length along the line. Forces are under 0.02 eV/Å, at the k-point (¼, ¼, ¼). Charged cells have Kumagai and Oba's correction, with r²SCAN's static permittivity (a mean of 8.2), and the two cells are aligned by the potential at the atoms farthest from the cores. A charge counts only where our own test finds its carriers bound to the defect, and not spread through the cell or along a core. A carrier that only a hybrid's own relaxation would trap is missed.", "search": "At the core the learned potential PET-MAD made 58 relaxations, from unlike sites and from random leaps. At each charge of the main search another learned potential relaxed 38 starts. DFT relaxed 35 structures: the lowest of those and some sites picked for their strain or bonding, and at other charges its own lowest and some with a bond opened. The perfect crystal was searched likewise, with 18 in DFT.", "known_errors": "This kind of calculation missed its small check against measurements. In Si, r²SCAN binds neutral O 44% and neutral B 90% more strongly than measured, and neutral Au 53% more weakly, though measurements average over sites. A weaker check of sites, mostly against images of nitride alloys, passed with 9 of 10: in eight cases in GaN, AlN and diamond (four from one experiment) r²SCAN puts the solute on the observed side of the core, as its size alone would, and in GaN it picks the dislocation that gathers more Al, but not the one that gathers more Mg. Binding energies in other hosts, and the charge levels, are unchecked. In 15 repeats, a cell with 1.8 times the atoms changed r²SCAN's binding by 0.025 eV (3%) on average, and by up to 0.08 eV (20%) for a charged dopant in GaAs. In 5, a longer line changed it by 0.016 eV (1%) on average. In 29 random cases, two searches from different seeds, one twice as wide and neither with exchanges of atoms, gave main values within 0.05 eV in 25. For a vacancy and an interstitial in SiC they differed by 0.6 and 0.7 eV (19 and 66%). In 6 cases the energy at some charge differed by over 0.1 eV, so the other charges and the levels are less sure. On 67 bindings in 14 semiconductors, r²SCAN in VASP differed by 0.024 eV (2%) on average, and at most by 0.18 eV (43%), for Cu in InP. That leaves out five in which VASP ended in another spin state, and those in which it gave no value. In 58 tests of r²SCAN, PBEsol and RPBE on small cells, these settings gave forces within 0.5% of those at 600 eV with the default cores.", "charge": {"at_the_core": 1, "in_the_perfect_crystal": 2}, "binding_energy_eV": {"r²SCAN": 2.12, "HSE06": 1.81, "dielectric-dependent r²SCAN hybrid": 1.98}, "agreement": "All find attraction. They span 0.31 eV, or 16% of their mean size.", "by_charge": {"+2": {"r²SCAN at the core": "2 Al at 1.75 Å, 0.0 μB", "r²SCAN in the perfect crystal": "3 Al at 2.01–2.02 Å, 0.0 μB", "binding_eV": {"r²SCAN": 1.82, "HSE06": 1.78}}, "+1": {"r²SCAN at the core": "2 Al at 1.69–1.75 Å, 1.0 μB", "r²SCAN in the perfect crystal": "2 Al at 1.76–1.78 Å, 1.0 μB", "binding_eV": {"r²SCAN": 2.52}}, "0": {"r²SCAN at the core": "2 Al at 1.64–1.68 Å, 0.0 μB", "r²SCAN in the perfect crystal": "2 Al at 1.63 Å, 0.0 μB", "binding_eV": {"r²SCAN": 2.62, "HSE06": 2.6}}, "−1": {"r²SCAN at the core": "2 Al at 1.66–1.95 Å, 1.0 μB", "r²SCAN in the perfect crystal": "3 Al at 1.64–2.00 Å, 1.0 μB", "binding_eV": {"r²SCAN": 2.59, "HSE06": 2.56}}, "−2": {"r²SCAN at the core": "4 Al + 1 N at 1.82–2.27 Å, 0.0 μB", "r²SCAN in the perfect crystal": "3 Al at 1.63–1.93 Å, 0.0 μB", "binding_eV": {"r²SCAN": 3.29, "HSE06": 3.29}}, "−3": {"r²SCAN at the core": "4 Al at 1.80–2.11 Å, 1.0 μB, but not stable while the clean core is neutral, so the core itself may hold these carriers", "r²SCAN in the perfect crystal": "3 Al at 1.73–1.85 Å, 1.0 μB, and metastable, as freeing carriers to a band gains 0.25 eV"}}, "charge_levels": {"about": "Transitions between the charges that count, in eV above the perfect crystal's valence edge, so with no shallow, hydrogen-like ones. HSE06 has only the charges that r²SCAN makes stable, or nearly so, in or near its gap, at the core or in the crystal. The core's are given only within the window in which the clean core stays neutral, as judged by the clean array's bands and by opening a bond to trap two carriers, with like trials of one. Here it's narrowed by a deeper trap, which separate runs found by relaxing a guest's charged form without the guest.", "r²SCAN": {"crystal's_gap": 4.91, "in_the_perfect_crystal": {"+2/0": 2.66, "0/−1": 4.14, "−1/−2": 4.72}, "window": [0.28, 4.6], "at_the_core": {"+2/+1": 2.15, "+1/0": 2.37, "0/−2": 4.1}, "binding_eV_with_the_Fermi_level_at_the_window's_ends": [1.82, 3.17]}, "HSE06": {"crystal's_gap": 5.59, "in_the_perfect_crystal": {"+2/0": 3.21, "0/−1": 4.75, "−1/−2": 5.21}, "window": [0.27, 5.17], "at_the_core": {"+2/+1": 2.76, "+1/0": 2.84, "0/−2": 4.64}, "binding_eV_with_the_Fermi_level_at_the_window's_ends": [1.78, 3.25]}}, "by_place": {"about": "r²SCAN's binding at each unlike place that it relaxed, with the charge 0 there and in the perfect crystal.", "columns": ["x from the core's middle (Å)", "y", "the clean site's volume (% over the crystal's)", "nearest atoms", "binding (eV)"], "rows": [[1.2, 0.6, 4.6, "2 Al at 1.64–1.68 Å", 2.62], [-0.7, -0.7, 3.4, "1 Al at 1.62 Å", 2.52], [0.6, 1.3, 4.6, "2 Al at 1.67–1.68 Å", 2.5], [0.9, 1.7, 4.6, "2 Al at 1.63–1.95 Å", 2.32], [-0.4, -1.7, 3.4, "3 Al at 1.75–1.96 Å", 1.92], [-1.9, 0.4, 1.0, "2 Al at 1.59–1.65 Å", 1.69], [1.6, -1.9, -1.5, "2 Al at 1.65–1.67 Å", 1.48], [-8.2, -5.5, -0.1, "2 Al at 1.63–1.65 Å", 0.02, "between the dislocations"]]}, "structures_in_r²SCAN": {"about": "Of the main states. Atoms are given in Å from the guest, with z along the line, and at the core y normal to (0001). The crystal's nearest neighbours are 1.89 Å apart. A Löwdin charge depends on its basis, and suits only a comparison of the two places.", "clean_core": {"period_ang": 3.11, "in_6.21_ang_of_line": {"rings_of_3_4_5_or_7_atoms": {}, "atoms_without_their_four_usual_neighbours": {}}, "shortest_and_longest_bonds_ang": {"Al–N": [1.84, 2.08]}, "least_and_greatest_bond_angle_deg": [91, 133]}, "at_the_core": {"ang_from_the_core's_middle": 1.4, "clean_site's_Voronoi_volume_percent_over_the_crystal's": 4.6, "clean_site's_neighbours": {"Al": 4}, "electron's_potential_energy_at_the_clean_site_over_the_far_atoms'_eV": -0.2, "nearest_atoms": "2 Al at 1.69–1.75 Å", "ang_off_its_site": 0.79, "host_atoms_that_moved_over_0.3_bonds": 0, "Lowdin_charge_e": -0.2, "moment_added_to_the_cell_muB": 1.0, "guest's_Hirshfeld_moment_muB": 0.04, "charge_correction_eV": 0.11, "atoms": ["H 0.00 0.00 0.00", "Al 0.84 0.93 -1.13", "Al -0.14 -1.73 -0.25", "N 0.74 -2.06 1.42", "N -0.24 0.38 -2.58", "Al 0.69 1.11 2.41", "Al -1.95 1.00 -1.72", "N 2.57 0.36 -1.14", "Al -2.08 1.08 1.63", "N -2.83 0.41 0.06", "N 0.84 -2.16 -1.76", "N 0.72 2.77 -0.64", "N -1.91 -2.10 -0.86", "N 2.41 0.42 2.00", "Al -2.87 -1.47 0.60", "Al 2.59 -1.54 -1.47", "Al 2.51 -1.49 1.66", "Al -0.21 -1.51 3.03"]}, "in_the_perfect_crystal": {"nearest_atoms": "3 Al at 2.01–2.02 Å", "ang_off_its_site": 0.19, "host_atoms_that_moved_over_0.3_bonds": 1, "Lowdin_charge_e": -0.22, "moment_added_to_the_cell_muB": 0.0, "charge_correction_eV": 0.46, "atoms": ["H 0.00 0.00 0.00", "Al 0.98 0.46 1.70", "Al 0.98 0.46 -1.70", "Al -1.97 0.46 0.00", "Al 0.00 -2.75 0.00", "N 0.89 2.29 1.55", "N 0.89 2.29 -1.55", "N -1.79 2.29 0.00", "Al 0.00 2.91 0.00", "N 2.68 -0.21 1.54", "N 2.68 -0.21 -1.54", "N -0.01 -0.21 3.09", "N -0.01 -0.21 -3.09", "N -2.68 -0.21 1.55", "N -2.68 -0.21 -1.55", "N 0.91 -2.71 -1.58", "N 0.91 -2.71 1.58", "N -1.83 -2.71 0.00"]}}, "run_times": ["r²SCAN relaxation of the host alone in the dipole's cell, with a search for lower electronic states, in our DFT code (576 atoms): 324 s on 16 vCPUs (AMD EPYC).", "a search of a defect's sites and shapes, with the learned potential PET-MAD, 2 runs (576 atoms): 264 to 323 s each on 16 vCPUs (Intel Xeon).", "r²SCAN relaxation of the defect in the dipole's cell, with a search for lower electronic states, in our DFT code, 35 runs (576 atoms): 19 to 50 s each on one H100.", "relaxations with a learned potential, and not DFT, 12 runs (576 atoms): 11 to 28 s each on one shared H100.", "r²SCAN relaxation of the host after the guest has left, in the dipole's cell, with a search for lower electronic states, in our DFT code, 9 runs (576 atoms): 19 to 24 s each on one H100.", "HSE06 single point of the defect in the dipole's cell, with a search for lower electronic states, in our DFT code, 6 runs (576 atoms): 30 to 31 s each on one H100.", "HSE06 single point of the host alone in the dipole's cell, with a search for lower electronic states, in our DFT code (576 atoms): 27 s on one H200.", "r²SCAN relaxation of carriers that the clean core traps, in the dipole's cell, with a search for lower electronic states, in our DFT code, 4 runs (576 atoms): 396 to 1,771 s each on 16 vCPUs (AMD EPYC, Intel Xeon).", "HSE06 single point of carriers that the clean core traps, in the dipole's cell, with a search for lower electronic states, in our DFT code (576 atoms): 1,418 s on 32 vCPUs (AMD EPYC).", "dielectric-dependent r²SCAN hybrid single point of the defect in the dipole's cell, with a search for lower electronic states, in our DFT code (576 atoms): 40 s on one H100.", "dielectric-dependent r²SCAN hybrid single point of the host alone in the dipole's cell, with a search for lower electronic states, in our DFT code (576 atoms): 50 s on one H200.", "r²SCAN relaxation of the host alone in the perfect supercell, with a search for lower electronic states, in our DFT code (576 atoms): 280 s on 16 vCPUs (AMD EPYC).", "r²SCAN relaxation of the defect in the perfect supercell, with a search for lower electronic states, in our DFT code, 18 runs (576 atoms): 20 to 70 s each on one H100.", "HSE06 single point of the defect in the perfect supercell, with a search for lower electronic states, in our DFT code, 5 runs (576 atoms): 31 to 56 s each on one H100.", "HSE06 single point of the host alone in the perfect supercell, with a search for lower electronic states, in our DFT code (576 atoms): 33 s on one H100.", "dielectric-dependent r²SCAN hybrid single point of the defect in the perfect supercell, with a search for lower electronic states, in our DFT code (576 atoms): 42 s on one H100.", "dielectric-dependent r²SCAN hybrid single point of the host alone in the perfect supercell, with a search for lower electronic states, in our DFT code (576 atoms): 37 s on one H200."]}